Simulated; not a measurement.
{"formula": "W7MoSe16", "space_group": "P-6m2", "property": "point defect", "of": {"defect": "W on Mo's site"}, "method": {"name": "r²SCAN+rVV10 supercell at one k-point, searched from several starting structures in PBEsol, corrected for its size, and set against HSE06's band edges", "program": "VASP 6.6.1, with our DFT code for the band edges and the permittivity, and pydefect 0.10.1 for the correction", "known_error": "This sort of defect wasn't checked systematically, but donors' levels deeper than 0.1 eV were 0.4 eV from measured ones on average, and anion vacancies' 0.6 eV; formation energies were 0.5 eV off for Schottky and Frenkel pairs, nearly all in halides, and a like calculation of neutral oxygen vacancies was 0.8 eV off."}, "notes": ["Charges from +2 to −2 were calculated, in a supercell of 72 atoms whose images lie 11.4 Å apart. There, at one mean-value k-point, away from Γ, VASP relaxed twelve defect structures with PBEsol, and then, with r²SCAN+rVV10, the best at each charge that the defect held. A relaxation stops, often at its first step in the second functional, once it is predicted to gain under 4 meV more in the first or 8 meV in the second, and that gain is counted. One that runs out of steps may have up to 50 meV left. The size correction (after Kumagai and Oba) uses a static permittivity of 6.4 to 14.8 by axis.", "Where W has a partly filled d or f shell, its levels are less sure, since r²SCAN misplaces such a shell.", "An electron that might trap itself beside it wasn't sought. Only the nearest neighbours are listed, so longer bonds may be left out."], "caution": "The crystal's structure or ground state is in some doubt; see the notes after the results.", "structure": {"cell": {"a": 6.602, "c": 13.143}, "sites": [["W", "1a", 0, 0, 0], ["W", "3j", 0.5, 0.5, 0], ["W", "3k", 0.8327, 0.1673, 0.5], ["Mo", "1d", "1/3", "2/3", 0.5], ["Se", "2g", 0, 0, 0.3737], ["Se", "2h", "1/3", "2/3", 0.1267], ["Se", "6n", 0.5001, 0.4999, 0.3734], ["Se", "6n", 0.8333, 0.1667, 0.1267]], "relaxed_in": "r²SCAN+rVV10", "starting_structure": "an ordered model of a disordered alloy, made by putting other elements into a structure from the Materials Project or the Crystallography Open Database and relaxing it with the learned potential PET-OMat"}, "values": {"host_band_gap_eV": 1.48, "stable_charges": [0], "transition_levels": [], "formation_energy_with_fermi_level_at_valence_band_top_eV": {"0": 0.02}, "formation_energy_with_fermi_level_in_mid_gap_eV": 0.02, "growth_for_these_energies": {"favours_the_defect": "most", "chemical_potentials_from_elements_at_0_K_eV": {"W": 0.0, "Mo": -0.44}, "in_equilibrium_with": ["solid WSe₂ from the Materials Project"]}}, "ground_state": {"method": "r²SCAN+rVV10", "program": "our DFT code", "energy_above_hull_meV_per_atom": 0, "magnetic_order": "none"}, "notes_on_the_results": {"notes": ["Aligned by the mean electrostatic potential, HSE06's valence-band top lies 0.19 eV below r²SCAN+rVV10's, and its conduction-band bottom 0.20 eV above r²SCAN+rVV10's, whose gap is 1.09 eV with the supercell's settings. These values leave out spin–orbit coupling, which narrows the ground state's gap by 0.07 eV. Unless it is said below, a deep level stays put while those edges move, so its depth changes by that edge's shift.", "The defect is neutral at every Fermi level, with no level in the gap.", "At a charge of 0, it has 6 Se at 2.53 Å, where Mo had 6 Se at 2.53 Å.", "The remaining notes are on the crystal's structure and ground state.", "At its size, the gap in r²SCAN+rVV10 is typically 20 to 40% too narrow, by our tests, and can be under half the real one."]}, "run_times": {"this_property": ["Our DFT code, r²SCAN single point, 2 runs (24 atoms): 18 s (32 k-points) and 41 s (108 k-points) on 4 vCPUs (AMD EPYC 9R45).", "Our DFT code, r²SCAN single point with band energies (24 atoms, 32 k-points, bands at 40 k-points): 27 s on 16 vCPUs (AMD EPYC).", "Our DFT code, r²SCAN single point with band energies, 3 runs (24 atoms): from 33 s (32 k-points, bands at 8 k-points) to 36 s (75 k-points, bands at 4 k-points) on 4 vCPUs (AMD EPYC), summing to 1.7 min.", "Our DFT code, HSE06 single point with band energies (24 atoms, 32 k-points, bands at 2 k-points): 2.4 min on 32 vCPUs (AMD EPYC).", "Our DFT code, r²SCAN DFPT Γ-point phonons, permittivity and Born charges with their ground state (24 atoms, 75 k-points, further k-points of its own for the field's response): 4.9 min on 16 vCPUs (AMD EPYC).", "pydefect, finite-size charge corrections, 11 runs: 2 to 3 s each on 4 vCPUs (AMD EPYC), summing to 29 s.", "Its runs, timed or not, include those on the perfect crystal, and any on an element, but not those behind its hull of competing phases."]}}